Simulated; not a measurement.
{"formula": "Rb2S", "space_group": "Fm-3m", "property": "surface energy and band edges", "of": {"face": "(3 3 1)", "termination": "Rb, with S at 0.44 Å beneath it as cut"}, "method": {"name": "r²SCAN+rVV10 on a slab, with HSE06 for the band edges that are marked so", "program": "dft", "known_error": "In our tests on ten faces, ionisation energies were on average 0.4 eV off in HSE06 and 0.8 in r²SCAN, and up to 1.1 and 1.7 too low (MgO), and seven faces' affinities 0.3 and 0.4 eV off on average, and up to 0.9 and 1.2; the surface energy is untested."}, "notes": ["The band edges are the crystal's own, and leave out the face's states in the gap.", "The cut breaks 9.3 Rb–S (3.34 Å) bonds per nm², for the two new faces together.", "The slab is bare and stoichiometric. A learned potential (PET-OMat) chose its cut and starting positions, from which r²SCAN+rVV10 relaxed it, with its middle held. A reconstruction may have been missed.", "The remaining notes are on the crystal's structure and ground state.", "The gap in r²SCAN+rVV10 is typically 20 to 30% too narrow, by our tests."], "values": {"surface_energy_J_per_m2": 0.3, "ionisation_energy_eV": 3.48, "electron_affinity_eV": 1.2, "ionisation_energy_hse06_eV": 3.87, "electron_affinity_hse06_eV": 0.89, "gap_at_face_eV": 2.0, "filled_surface_states_above_valence_top_eV": 0.28, "tensile_surface_stress_averaged_over_directions_N_per_m": 0.2, "outer_atoms_move_out_from_slab_middle_A": {"Rb": 0.02}}, "structure": {"cell": {"a": 7.707}, "sites": [["Rb", "8c", 0.25, 0.25, 0.25], ["S", "4a", 0, 0, 0]], "relaxed_in": "r²SCAN+rVV10", "starting_structure": "a measured one from the Crystallography Open Database", "slab": {"atoms": 36, "thickness_A": 21.2, "surface_cell": {"a": 5.45, "b": 12.19, "gamma": 77.1}}}, "ground_state": {"method": "r²SCAN+rVV10", "program": "dft", "energy_above_hull_meV_per_atom": 0, "magnetic_order": "none"}, "run_times": {"this_property": ["The learned potential PET-OMat, first guess at the structure, which DFT may not use (3 atoms): 10 s on 4 vCPUs (AMD EPYC).", "The learned potential PET-OMat, screening and relaxations of candidate slabs, 3 runs (at most 128 atoms): from 27 s (1 face) to 57 s (8 faces) on 16 vCPUs, summing to 1.9 min.", "r²SCAN+rVV10 relaxation in a fixed cell (12 atoms, 9 k-points, cell with vacuum, 4 steps): 12 s on 4 vCPUs (Intel Xeon).", "r²SCAN+rVV10 relaxation in a fixed cell, 7 runs (cell with vacuum): from 7 s (18 atoms, 9 k-points, 2 steps) to 31 s (48 atoms, 6 k-points, 4 steps) on 16 vCPUs (AMD EPYC), summing to 2.4 min.", "r²SCAN+rVV10 single point, 12 runs: from 5 s (3 atoms, 108 k-points) to 27 s (36 atoms, 3 k-points, cell with vacuum) on 4 vCPUs (AMD EPYC), summing to 2.8 min.", "r²SCAN+rVV10 single point, 4 runs (8 k-points, cell with vacuum): from 18 s (36 atoms) to 34 s (48 atoms) on 16 vCPUs (AMD EPYC), summing to 95 s.", "r²SCAN+rVV10 single point with band energies, 4 runs (cell with vacuum): from 9 s (18 atoms, 16 k-points, bands at 12 k-points) to 47 s (48 atoms, 8 k-points, bands at 18 k-points) on 16 vCPUs, summing to 1.9 min.", "r²SCAN+rVV10 single point with band energies, 2 runs (3 atoms, bands at 1 k-point): 4 s (5×5×5 k-mesh) and 4 s (4×4×4 k-mesh) on 4 vCPUs (Intel Xeon).", "HSE06 single point with band energies (3 atoms, 5×5×5 k-mesh, bands at 1 k-point): 9 s on 16 vCPUs (AMD EPYC).", "HSE06 single point, 4 runs (cell with vacuum): from 14 s (12 atoms, 9 k-points) to 40 s (36 atoms, 3 k-points) on 16 vCPUs (AMD EPYC), summing to 1.8 min.", "Together these used 2.8 vCPU-hours.", "These runs were for 4 cuts of its faces together."]}}